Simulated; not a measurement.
{"material": "P6/mmm MgB₂(10-10) on P4/mbm Nb₃Si₂(110)", "family": "joints between two conductors", "design": {"substrate": "Nb3Si2", "film": "MgB2", "fit": 1}, "method": "One abrupt interface between two stoichiometric slabs in vacuum, at 0 K, with the film strained to the substrate. Indices are on the axes of each space group's standard setting. Each crystal was relaxed beforehand in r²SCAN+rVV10 in VASP. The learned potential PET-MAD ranked its faces and endings, and with D3 chose the arrangement, and but for magnetic metals and some other magnets set the film's thinning and inner displacements and each slab's far face, which DFT holds as they are. r²SCAN+rVV10 in our DFT code (PAW, 480 eV, dipole correction) relaxed up to 6 Å on each side of the interface, and the same atoms of each slab alone, for up to three pairs of endings. The values are those of the pair with the highest work of separation less the cost of its two cuts, which is the potential's less what the bare slabs gain in DFT.", "check_against_measurements": {"summary": "The works were compared with published values for 30 pairs. The 6 pairs of solid elements, whose values rest on estimated surface energies, were 0.27 J/m² off (root mean square), but the 24 of a metal on a carbide, nitride or boride, mostly measured as liquid drops and then raised by 28% (the median by which the solid metals' calculated surface energies exceed their liquids' measured surface tensions), were 1.3 J/m² too high on average, and their differences hardly beat predicting none (1.15 against 1.26 J/m²). The work functions of 41 faces, nearly all of elements, were 0.31 eV off, and 0.11 eV too low on average. Works between other compounds, and the distance, are unchecked. About a fifth of the library was added after this comparison: most of its magnets, ordered alloys and semimetals, every crystal of over 24 atoms, and those with Pr, Nd or a noble gas.", "properties": {"work of separation": {"bar": "missed, with an error in a change of 1.18 J/m², against a bar of 0.45 and 1.44 for predicting no change", "least_change_taken_as_resolved": "1.45 J/m²"}, "contact potential": {"bar": "missed, with an error in a change of 0.41 eV, against a bar of 0.30 and 0.82 for predicting no change", "least_change_taken_as_resolved": "0.45 eV"}}}, "warnings": ["Nothing tests how far the two crystals would react in time, or whether this interface could be grown. Other faces, endings or oxygen contents can give very different values."], "substrate": {"formula": "Nb3Si2", "space_group": "P4/mbm", "lattice_lengths_A": [6.72, 6.72, 3.497], "face": "(110)", "cells_in_the_ending": 1, "outer_planes_before_relaxing": "Si, Nb at 0.4 Å, Nb₂ at 1.2 Å, Nb at 1.9 Å", "on_the_relaxed_bare_face": "each element's outermost atom lies at a depth of 0.0 Å for Si and 0.6 Å for Nb", "bare_work_function_eV": 4.63}, "film": {"formula": "MgB2", "space_group": "P6/mmm", "lattice_lengths_A": [3.068, 3.068, 3.491], "face": "(10-10)", "cells_in_the_ending": 1, "outer_planes_before_relaxing": "B, B at 0.9 Å, Mg at 1.8 Å, B at 2.7 Å", "on_the_relaxed_bare_face": "each element's outermost atom lies at a depth of 0.0 Å for B and 1.5 Å for Mg", "note": "The lattice lengths are the unstrained crystal's, and the bare levels the strained film's.", "bare_work_function_eV": 4.8}, "fit": "3 cells of MgB₂(10-10) on 1 of Nb₃Si₂(110), with [0001] along [001], in 33.2 Å² and 75 atoms; the film is strained by +3.3% and +0.2% in the plane and −0.4% along its normal", "values": {"work_of_separation_J_per_m2": 4.75, "shortest_distance_across_A": 2.1, "contact_potential_eV": 0.18}, "standard_errors": {}, "definitions": {"work_of_separation_J_per_m2": "The energy to part the interface into two relaxed slabs, with the film still strained.", "shortest_distance_across_A": "The shortest distance between an atom of the substrate and one of the film.", "contact_potential_eV": "The film's work function less the substrate's, on the bare faces that join."}, "search": ["the learned potential PET-MAD, with D3's dispersion, relaxed 48 placings of 6 pairs of endings, and has a work of separation of 5.53 J/m² for this one", "Nb₃Si₂ ends, before relaxing and in one cell of its face, in Si, Nb at 0.4 Å, Nb₂ at 1.2 Å, Nb at 1.9 Å", "MgB₂ ends, before relaxing and in one cell of its face, in B, B at 0.9 Å, Mg at 1.8 Å, B at 2.7 Å"], "other_endings": ["in the same DFT with Nb₃Si₂ ending in Nb₂Si₂, Si at 1.2 Å, Nb at 1.6 Å, Nb₂ at 2.4 Å, which ranks 0.76 J/m² behind: contact potential +0.32 eV and work of separation 3.97 J/m², with a bare work function of 4.48 eV for Nb₃Si₂ and B–Si nearest across (its joined cell's furthest atom, of Nb, moved 0.36 Å)"], "bonding": "shortest distance across 2.10 Å (B–Nb, the film's atom first); contacts within 1.17 times their covalent radii and 0.7 Å of both atoms' shortest: B–Nb 36.1 per nm² at 2.10–2.63 Å, B–Si 6.0 per nm² at 2.10 Å, Mg–Si 3.0 per nm² at 2.64 Å, Mg–Nb 3.0 per nm² at 3.17 Å", "structure": {"cell_A": [[3.497, 0.0, 0.0], [0.0, 9.503, 0.0], [0.0, 0.0, 40.32]], "symbols": "Nb Nb Si Si Si Nb Nb Nb Nb Si Nb Nb Si Si Si Nb Nb Nb Nb Si Nb Nb Si Si Si Nb Nb Nb Nb Si Mg B B Mg B B Mg B B Mg B B Mg B B Mg B B Mg B B Mg B B Mg B B Mg B B Mg B B Mg B B Mg B B Mg B B Mg B B", "substrate_atoms": 30, "positions_from_the_learned_potential_A": [[1.75, 4.08, 7.56], [1.75, 0.67, 7.57], [3.5, 5.94, 7.17], [0.0, 8.32, 7.17], [3.5, 2.38, 8.38], [1.75, 7.13, 8.88], [3.5, 0.0, 9.65], [3.5, 4.75, 9.65], [1.75, 2.38, 10.43], [3.5, 7.13, 10.81], [1.75, 8.76, 12.02], [1.75, 5.5, 12.02], [0.0, 1.17, 12.02], [0.0, 3.58, 12.02], [0.0, 7.13, 13.22], [1.75, 2.38, 13.65], [0.0, 4.75, 14.39], [0.0, 0.0, 14.39], [1.75, 7.19, 15.13], [0.0, 2.36, 15.53], [1.75, 4.04, 16.65], [1.75, 0.74, 16.73], [0.0, 5.98, 16.72], [0.0, 8.38, 16.88], [0.0, 2.25, 17.89], [1.75, 7.16, 18.37], [0.01, 9.43, 19.85], [0.01, 4.73, 18.99], [1.76, 2.65, 19.6], [3.49, 6.75, 20.38], [0.02, 1.29, 33.15], [1.77, 2.88, 32.23], [1.77, 1.29, 31.47], [0.02, 2.88, 30.52], [1.77, 1.29, 29.68], [1.77, 9.21, 28.82], [0.02, 1.29, 27.94], [1.77, 2.87, 27.06], [1.77, 1.29, 26.18], [0.02, 2.88, 25.31], [1.77, 1.27, 24.44], [1.77, 9.2, 23.6], [0.01, 1.3, 22.71], [1.76, 2.86, 21.83], [1.76, 1.15, 21.07], [0.02, 4.46, 33.15], [1.77, 6.04, 32.23], [1.77, 4.46, 31.47], [0.02, 6.04, 30.52], [1.77, 4.46, 29.68], [1.77, 2.87, 28.82], [0.02, 4.46, 27.94], [1.77, 6.04, 27.06], [1.77, 4.46, 26.18], [0.02, 6.02, 25.32], [1.77, 4.47, 24.41], [1.77, 2.88, 23.52], [0.02, 4.45, 22.6], [1.78, 6.04, 21.79], [1.76, 4.5, 20.87], [0.02, 7.63, 33.15], [1.77, 9.21, 32.23], [1.77, 7.63, 31.47], [0.02, 9.21, 30.52], [1.77, 7.63, 29.68], [1.77, 6.04, 28.82], [0.02, 7.63, 27.94], [1.77, 9.21, 27.06], [1.77, 7.62, 26.18], [0.02, 9.22, 25.34], [1.77, 7.62, 24.45], [1.77, 6.05, 23.54], [0.02, 7.68, 22.83], [1.76, 9.2, 21.82], [1.74, 7.78, 20.85]], "relaxed_positions_A": [[1.75, 4.08, 7.56], [1.75, 0.67, 7.57], [3.5, 5.94, 7.17], [0.0, 8.32, 7.17], [3.5, 2.38, 8.38], [1.75, 7.13, 8.88], [3.5, 0.0, 9.65], [3.5, 4.75, 9.65], [1.75, 2.38, 10.43], [3.5, 7.13, 10.81], [1.75, 8.76, 12.02], [1.75, 5.5, 12.02], [0.0, 1.17, 12.02], [0.0, 3.58, 12.02], [0.0, 7.13, 13.22], [1.75, 2.38, 13.65], [0.0, 4.75, 14.39], [0.0, 0.0, 14.39], [1.75, 7.19, 15.14], [0.0, 2.36, 15.54], [1.75, 4.03, 16.64], [1.75, 0.75, 16.69], [0.0, 5.97, 16.74], [0.0, 8.38, 16.92], [0.0, 2.24, 17.91], [1.75, 7.13, 18.4], [0.0, 9.4, 19.95], [0.0, 4.69, 19.02], [1.75, 2.63, 19.64], [3.5, 6.69, 20.44], [0.01, 1.28, 33.29], [1.76, 2.86, 32.37], [1.76, 1.27, 31.61], [0.01, 2.86, 30.66], [1.76, 1.27, 29.81], [1.76, 9.19, 28.96], [0.01, 1.27, 28.08], [1.76, 2.86, 27.2], [1.76, 1.27, 26.31], [0.01, 2.86, 25.42], [1.76, 1.26, 24.54], [1.76, 9.18, 23.7], [0.01, 1.27, 22.81], [1.76, 2.85, 21.9], [1.75, 1.18, 21.16], [0.01, 4.44, 33.29], [1.76, 6.03, 32.37], [1.76, 4.44, 31.61], [0.01, 6.03, 30.66], [1.76, 4.44, 29.81], [1.76, 2.86, 28.96], [0.01, 4.44, 28.08], [1.76, 6.02, 27.2], [1.76, 4.44, 26.31], [0.01, 6.02, 25.43], [1.76, 4.46, 24.52], [1.76, 2.85, 23.63], [0.01, 4.44, 22.73], [1.76, 6.01, 21.87], [1.75, 4.43, 20.97], [0.01, 7.61, 33.29], [1.76, 9.2, 32.37], [1.76, 7.61, 31.61], [0.01, 9.19, 30.66], [1.76, 7.61, 29.81], [1.76, 6.02, 28.96], [0.01, 7.61, 28.08], [1.76, 9.19, 27.2], [1.76, 7.61, 26.31], [0.01, 9.2, 25.45], [1.76, 7.61, 24.55], [1.76, 6.04, 23.65], [0.01, 7.68, 22.89], [1.76, 9.2, 21.89], [1.75, 7.77, 20.9]], "largest_force_eV_per_A": 0.073}, "run_times": ["structure search with the learned potential PET-MAD and D3 (75 atoms): 181 s on 16 vCPUs (Intel Xeon).", "r²SCAN+rVV10 relaxation of a slab in our DFT code, 5 runs (30 to 75 atoms): 46 to 158 s each on 16 vCPUs (AMD EPYC, Intel Xeon).", "r²SCAN+rVV10 single point of a slab in our DFT code, 5 runs (30 to 75 atoms): 41 to 133 s each on 16 vCPUs (AMD EPYC, Intel Xeon)."]}